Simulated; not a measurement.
{"formula": "MgHg3Se4", "space_group": "P-43m", "property": "point defect", "of": {"defect": "Li on Mg's site"}, "method": {"name": "DD-RSH-CAM supercell at one k-point, with the atoms held where r²SCAN+rVV10 left them after a search in PBEsol, and corrected for its size", "program": "VASP 6.6.1, with our DFT code for the band gap and the permittivities, and pydefect 0.10.1 for the correction", "known_error": "Four deep acceptors' levels were 0.4 to 1.2 eV deeper than measured."}, "notes": ["Those differ slightly, which adds to the error of any difference between the runs, and can by itself fail a check.", "This Li has no valence electron left to give once the defect's charge is −1, so at +1 the further holes are on the host's atoms. Only the nearest neighbours are listed, so longer bonds may be left out.", "The remaining notes are on the crystal's structure and ground state.", "The ground state's two gaps alone don't show whether spin–orbit coupling has inverted the bands."], "caution": "Some of these results are doubtful; see the notes after them.", "structure": {"cell": {"a": 6.089}, "sites": [["Mg", "1a", 0, 0, 0], ["Hg", "3c", 0, 0.5, 0.5], ["Se", "4e", 0.2437, 0.2437, 0.2437]], "relaxed_in": "r²SCAN+rVV10", "starting_structure": "a calculated one, made by putting other elements into a structure from the Materials Project or the Crystallography Open Database and relaxing it with the learned potential PET-OMat"}, "values": {"host_band_gap_eV": 1.04, "stable_charges": [1, -1], "transition_levels": [{"charges": "+1/-1", "above_valence_band_eV": 0.35, "below_conduction_band_eV": 0.68}]}, "ground_state": {"method": "r²SCAN+rVV10", "program": "our DFT code", "energy_above_hull_meV_per_atom": 37, "magnetic_order": "none"}, "notes_on_the_results": {"notes": ["Charges from +1 to −1 were calculated, in a supercell of 48 atoms whose images lie 10.5 Å apart. There, at one mean-value k-point, away from Γ, VASP relaxed ten defect structures with PBEsol, and then, with r²SCAN+rVV10, the best at each charge that the defect held. A relaxation stops, often at its first step in the second functional, once it is predicted to gain under 4 meV more in the first or 8 meV in the second, and that gain is counted. One that runs out of steps may have up to 50 meV left. The size correction (after Kumagai and Oba) uses a static permittivity of 18.2, from our DFT code's perturbation theory with r²SCAN. That functional gives this crystal a direct gap of only 0.33 eV, so the permittivity is a rough one, from a coarse k-mesh that avoids the points of high symmetry.", "VASP then ran DD-RSH-CAM on two of the defect's structures and on the perfect cell, with the atoms held. Those are the states that were stable in r²SCAN or might become so, and the hybrid hasn't tested any other charge. The valence-band top is the perfect cell's highest level, moved by r²SCAN's step from its k-point to the true top, and the gap of 1.0 eV is DD-RSH-CAM's by our DFT code. These values leave out spin–orbit coupling, which narrows the ground state's gap by 0.10 eV. DD-RSH-CAM's share of exact exchange falls from 100% at short range to 10% at long range, which is the inverse of the crystal's electronic permittivity, and is half way between at 0.4 Å.", "As the Fermi level rises through the gap, the defect's charge goes from +1 to −1. (+1/−1) lies 0.35 eV above the valence-band top and 0.68 eV below the conduction-band bottom. It takes more than one electron at once (negative U), and there the charge 0 lies 0.33 eV higher by a hydrogen-like estimate.", "Counting from the valence-band top, the study from r²SCAN+rVV10's energies, in HSE06's gap of 0.8 eV, has (+1/−1) at 0.07 eV. That puts (+1/−1) 0.69 eV below HSE06's conduction-band bottom.", "At a charge of −1, it has 4 Se at 2.50 Å, where Mg had 4 Se at 2.57 Å. At a charge of +1, it has 4 Se at 2.40 to 2.53 Å, where Mg had 4 Se at 2.57 Å, and lies 0.5 Å off the site, and 2 Se atoms have moved 0.9 Å off their sites, and two Se have formed a bond of 2.41 Å.", "Another form of this crystal is 1 meV per atom lower, so this one may be unstable to a distortion that this supercell can't hold.", "The remaining notes are on the crystal's structure and ground state.", "In r²SCAN+rVV10, a gap as narrow as this crystal's is often half the real one, or less."]}, "run_times": {"this_property": ["Our DFT code, r²SCAN DFPT permittivity and Born charges with their ground state (8 atoms, 256 k-points, further k-points of its own for the field's response): 1.9 min on 4 vCPUs (Intel Xeon 6975P-C).", "Our DFT code, RPA@r²SCAN dielectric matrix at one q-point with its ground state (8 atoms, 4 k-points, 942 empty bands, 150 eV screening cutoff): 18 s on 16 vCPUs (AMD EPYC).", "Our DFT code, DD-RSH-CAM single point (8 atoms, 5×5×5 k-mesh): 56 s on 16 vCPUs (AMD EPYC).", "Our DFT code, DD-RSH-CAM's screened stand-in single point with band energies (8 atoms, 5×5×5 k-mesh, bands at 1 k-point): 71 s on 16 vCPUs (AMD EPYC).", "Our DFT code, r²SCAN single point, 2 runs (8 atoms): 5 s (54 k-points) and 7 s (256 k-points) on 4 vCPUs (AMD EPYC).", "Our DFT code, r²SCAN single point with band energies, 3 runs (8 atoms, 5×5×5 k-mesh): from 6 s (bands at 2 k-points) to 10 s (bands at 36 k-points) on 4 vCPUs (AMD EPYC), summing to 25 s.", "Our DFT code, HSE06 single point with band energies (8 atoms, 5×5×5 k-mesh, bands at 1 k-point): 47 s on 16 vCPUs (AMD EPYC).", "Our DFT code, r²SCAN single point with band energies (8 atoms, 5×5×5 k-mesh, bands at 4 k-points): 7 s on 4 vCPUs (AMD EPYC).", "Our DFT code, r²SCAN DFPT permittivity and Born charges with their ground state (8 atoms, 32 k-points): 3.6 min on 4 vCPUs (AMD EPYC).", "Our DFT code, r²SCAN DFPT Γ-point phonons with their ground state (8 atoms, 32 k-points): 11 min on 4 vCPUs (AMD EPYC).", "pydefect, finite-size charge corrections, 11 runs: 2 to 3 s each on 4 vCPUs, summing to 30 s.", "Its runs, timed or not, include those on the perfect crystal, and the semilocal search for the defect's structures."]}}